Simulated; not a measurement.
{"formula": "Ag15Al4Sn", "space_group": "P4/mmm", "property": "Mössbauer parameters", "of": {"nucleus": "119Sn"}, "method": {"name": "r²SCAN", "program": "dft", "known_error": "In our tests its isomer shifts missed 27 measured ones by 0.12 mm/s on average, and its splittings were typically a quarter off, and too large for tin(II)."}, "notes": ["The parameters are for atoms at rest. Velocities are for the γ ray of 23.87 keV. The splitting has the sign of eQVzz, for the excited level's tabulated quadrupole moment Q of −132 mb (Stone, IAEA, INDC(NDS)-0833, 2021).", "The isomer shift is against CaSnO₃ or SnO₂, from the density at the nucleus by a straight line that is fitted to the measured shifts of 27 sites. How well it ranks similar crystals hasn't been tested.", "Spin–orbit coupling is left out, which can move the gradients at and beside Sn. In our tests it moved some heavy elements' by next to nothing, and Bi's in Bi₂Se₃ by over half.", "The remaining notes are on the crystal's structure and ground state.", "r²SCAN puts grey tin, the reference for Sn, about 0.1 eV per atom too far below white tin, the metal (against the real difference in Mehl et al., arXiv:2010.07168). So a metal's formation energy can be about 0.1 eV too high for each Sn atom, as our fit to measured intermetallics also finds, with a wide scatter. That changes its energy above the hull only where elemental Sn is a competing phase."], "structure": {"cell": {"a": 4.112, "c": 20.241}, "sites": [["Ag", "1a", 0, 0, 0], ["Ag", "2e", 0, 0.5, 0.5], ["Ag", "2g", 0, 0, 0.2068], ["Ag", "2g", 0, 0, 0.4022], ["Ag", "4i", 0, 0.5, 0.1091], ["Ag", "4i", 0, 0.5, 0.3047], ["Al", "2h", 0.5, 0.5, 0.206], ["Al", "2h", 0.5, 0.5, 0.4025], ["Sn", "1c", 0.5, 0.5, 0]], "relaxed_in": "r²SCAN", "starting_structure": "a calculated one from the Alexandria database"}, "values": {"sites": {"Sn": {"isomer_shift_mm_per_s": 2.11, "quadrupole_splitting_mm_per_s": -0.17, "Vzz_1e21_V_per_m2": 2.06, "asymmetry": 0, "Vzz_axis": "along c"}}}, "ground_state": {"method": "r²SCAN", "program": "dft", "energy_above_hull_meV_per_atom": 56, "magnetic_order": "none"}, "notes_on_the_results": {"notes": ["At Sn, a coarser mesh of k-points changes the quadrupole splitting by 0.04 mm/s.", "By Löwdin's projections, Sn's valence shell holds 1.67 s and 3.21 p electrons, of which the p orbital along the axis of Vzz holds 1.07 electrons, and the two across it 1.07 each on average. These counts move charge from anions to cations, so they compare only between sites with like neighbours, and to about 0.03 electron. In our tests an imbalance of under 0.2 electron followed the gradient poorly. In a few test crystals an s electron was worth about +3.6 mm/s of shift, and a p electron −0.4."]}, "run_times": {"this_property": ["r²SCAN single point with electric field gradients, 2 runs (20 atoms): 23 s (576 k-points) and 24 s (288 k-points) on 16 vCPUs (Intel Xeon).", "r²SCAN single point (20 atoms, 676 k-points): 64 s on 16 vCPUs (Intel Xeon).", "Together these used 30 vCPU-minutes."]}}